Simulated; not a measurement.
{"formula": "Tl3Ca2CeSe6", "space_group": "C2/m", "property": "plasma frequency and Fermi velocity", "method": {"name": "r²SCAN+rVV10", "program": "The DFT code and BoltzTraP2 26.3.1", "known_error": "In our tests on 28 metals, its plasma frequencies missed the measured ones by 13% in the median and were mostly too high, most of all in the magnets Fe and FeSn, at 1.7 and 2.6 times the measured."}, "notes": ["BoltzTraP2 interpolated the bands from 185 irreducible k-points. The sums over the Fermi surface are at 300 K, without spin–orbit coupling. The plasma frequency is Drude's, unscreened. All electrons are taken to have one mean free path λ, which isn't calculated. Correlations that make electrons heavier are left out.", "Where Ce's 4f states lie at the Fermi level, their correlation can make the real velocity and plasma frequency far lower.", "The remaining notes are on the crystal's structure and ground state.", "r²SCAN leaves the 4f electron of trivalent Ce at the Fermi level, which can make an insulator a metal. A partly filled 4f shell has several states in r²SCAN, and a calculation can end in one that is up to 0.1 eV per atom above the lowest."], "structure": {"cell": {"a": 7.327, "b": 12.692, "c": 7.76, "beta": 108.38}, "sites": [["Tl", "2a", 0, 0, 0], ["Tl", "4g", 0, 0.3303, 0], ["Ca", "4h", 0, 0.1656, 0.5], ["Ce", "2d", 0, 0.5, 0.5], ["Se", "4i", 0.2519, 0, 0.7207], ["Se", "8j", 0.2333, 0.3386, 0.7158]], "relaxed_in": "r²SCAN+rVV10", "starting_structure": "a calculated one from the Alexandria database"}, "values": {"plasma_frequency_eV": 1.7, "rms_fermi_velocity_1e5_m_per_s": 2.35, "resistivity_times_mean_free_path_1e-16_ohm_m2": 44.2, "lowest_plasma_frequency_eV": 1.52, "highest_plasma_frequency_eV": 1.97, "resistivity_times_mean_free_path_along_best_axis_1e-16_ohm_m2": 33.5, "resistivity_times_mean_free_path_along_worst_axis_1e-16_ohm_m2": 54.4}, "ground_state": {"method": "r²SCAN+rVV10", "program": "dft", "energy_above_hull_meV_per_atom": 62, "magnetic_order": "none"}, "notes_on_the_results": {"notes": ["The plasma frequency is 1.97 eV at 12° from the normal to the ab plane, 1.56 at 12° from a and 1.52 along b, with a root mean square of 1.70. On their own k-mesh, these sums have 0.57 states per eV and atom at the Fermi level.", "The resistivity times λ is 33.5 × 10⁻¹⁶ Ω m² at 15° from the normal to the ab plane, 51.1 at 15° from a and 54.4 along b, with a harmonic mean of 44.2.", "The remaining notes are on the crystal's structure and ground state.", "The ground state's Fermi level lies about 0.5 eV below a gap of about 0.3 eV, with 1 hole between them for every 12 atoms."]}, "run_times": {"this_property": ["r²SCAN+rVV10 single point with band energies, 3 runs (12 atoms, 135 k-points): from 23 s (bands at 75 k-points) to 42 s (bands at 320 k-points) on 16 vCPUs (Intel Xeon), summing to 88 s.", "BoltzTraP2, band interpolation and Boltzmann transport, 2 runs (12 atoms, 3 bands): 2 s (75 irreducible k-points) and 2 s (185 irreducible k-points) on 4 vCPUs (Intel Xeon).", "Together these used 24 vCPU-minutes."]}}